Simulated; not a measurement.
{"formula": "NiMn2O4", "space_group": "Imma", "property": "band gap and magnetic moments under pressure", "method": {"name": "r²SCAN+U (U = 2.4 eV on Ni and 1.7 eV on Mn), from cells of slightly less and more volume with the shape and atoms relaxed, at 0 K", "program": "dft", "known_error": "In our tests of r²SCAN on nine mostly stiff crystals without moments, the gap's dE/d ln V was on average 1.0 eV from the measured one and its dE/dP 7 meV per GPa, though a soft crystal's error per GPa can be many times that, and those tests say nothing of a magnet's slopes."}, "notes": ["The remaining notes are on the crystal's structure and ground state.", "In our tests on oxides, the gap in r²SCAN with a U missed measured ones by 0.5 eV on average, and was about as often too wide as too narrow.", "r²SCAN+U can choose the wrong magnetic order, or give one to a crystal that really has none."], "caution": "Some of these results are doubtful; see the notes after them.", "values": {"gap_slope_with_pressure_meV_per_GPa": 0.3, "gap_slope_with_log_volume_eV": -0.06, "least_direct_gap_slope_with_log_volume_eV": -0.33, "log_moment_slope_with_log_volume": 0.28, "hydrostatic_bulk_modulus_GPa": 175}, "measured": ["Measured on NiMn2O4 (Fd-3m): bulk modulus 206 GPa."], "structure": {"cell": {"a": 5.885, "b": 5.921, "c": 8.516}, "sites": [["Ni", "4a", 0, 0, 0], ["Mn", "4c", 0.25, 0.25, 0.25], ["Mn", "4e", 0, 0.25, 0.6149], ["O", "8h", 0, 0.0324, 0.2468], ["O", "8i", 0.2329, 0.25, 0.027]], "relaxed_in": "r²SCAN+U (U = 2.4 eV on Ni and 1.7 eV on Mn)", "starting_structure": "a calculated one from the Materials Project"}, "ground_state": {"method": "r²SCAN+U", "program": "dft", "energy_above_hull_meV_per_atom": 17, "band_gap_eV": 0.55, "magnetic_order": "ferrimagnetic"}, "notes_on_the_results": {"notes": ["With 2% less and more volume (steps of 0.02 in ln V), and the shape and atoms relaxed, in the same magnetic order, the pressure changes by +3.67 and −3.34 GPa, which is a bulk modulus of 175 GPa. Each 1% of volume changes a by 0.32%, b by 0.36% and c by 0.32%.", "The r²SCAN+U gap changes by +2 meV when squeezed and by −1 meV when stretched, so dE/d ln V is −0.06 eV and dE/dP is 0.3 meV per GPa.", "The least direct gap changes by +7 meV when squeezed and by −6 meV when stretched, so its dE/d ln V is −0.33 eV and its dE/dP is 1.9 meV per GPa.", "The integral of the spin density's size, which is 1.44 μB per atom, changes by −0.57% when squeezed and by +0.57% when stretched, so d ln m/d ln V is 0.28. The net moment doesn't change.", "A slope of under 1 eV in the volume is within the method's error, so even its sign is unsure.", "The remaining notes are on the crystal's structure and ground state.", "The crystal lies 17 meV per atom above another structure of this formula, one built by analogy with a form of NiAl₂O₄, in space group P4_122."]}, "run_times": {"this_property": ["r²SCAN+U relaxation in a fixed cell, 6 runs (14 atoms, 245 k-points, spin-polarised): from 12 s (1 step) to 78 s (4 steps) on 16 vCPUs (AMD EPYC), summing to 2.8 min.", "r²SCAN+U single point with band energies, 3 runs (14 atoms, 245 k-points, bands at 60 k-points, spin-polarised): 11 to 13 s each on 16 vCPUs (AMD EPYC), summing to 36 s.", "Together these used 54 vCPU-minutes."]}}